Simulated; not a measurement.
{"formula": "CdO", "space_group": "Fm-3m", "property": "sound speeds, the Debye temperature, and rough estimates of the thermal conductivity", "method": {"name": "Christoffel's equation for sound, starting from the crystal as relaxed in r²SCAN+D3", "program": "dft", "run_in": "r²SCAN+D3", "by_quantity": ["Debye temperature, longitudinal speed of sound, transverse speed of sound: r²SCAN+D3, from the elastic constants"], "in_general": "The elastic constants, from strained cells in the ground state's own method, give the speeds and the Debye temperature. Cahill's model gives the conductivity of a glass, and Slack's formula a rough one for the crystal, with no scattering calculated and the anharmonicity guessed from Poisson's ratio. In our test on 51 measured crystals, with r²SCAN's elastic constants, Slack's was typically off by a factor of 2.6, either way. The ground state's own program gives the stresses. Our own scripts fit the elastic constants to them, and apply the published formulas."}, "values": {"longitudinal_sound_speed_of_a_polycrystal_in_km/s": 5.23, "shear_sound_speed_of_a_polycrystal_in_km/s": 2.58, "Debye_mean_of_the_sound_speeds_in_km/s": 2.89, "highest_sound_speed_in_any_direction_in_km/s": 5.3, "lowest_sound_speed_in_any_direction_in_km/s": 2.51, "acoustic_impedance_of_a_polycrystal_in_MRayl": 43.4, "Debye_temperature_from_the_elastic_constants_in_K": 368, "least_lattice_thermal_conductivity_at_300_K_by_Cahill's_model_in_W/(m_K)": 0.93, "lattice_thermal_conductivity_at_300_K_by_Slack's_formula_in_W/(m_K)": 11.3}, "structure": {"cell": {"a": 4.687}, "sites": [["Cd", "4a", 0, 0, 0], ["O", "4b", 0.5, 0.5, 0.5]], "relaxed_in": "r²SCAN+D3", "starting_structure": "a measured one from the Crystallography Open Database"}, "notes_on_the_results": {"notes": ["Sound, from the elastic constants by the DFT code's r²SCAN+D3: in a polycrystal 5.23 km/s lengthwise and 2.58 in shear, from a bulk modulus of 154 GPa, a shear modulus of 55.0 GPa and a density of 8.28 g/cm³. Its acoustic impedance is 43.4 MRayl.", "The three waves' speeds in km/s are 5.30, 2.51 and 2.51 along a. Over all directions they range from 2.51 to 5.30.", "Debye temperature: 368 K, from a mean speed of 2.89 km/s, which is over the single crystal's directions and weights the slowest waves most.", "Cahill's model gives 0.93 W/(m K) at 300 K for the conductivity that its lattice would have as a glass, which is roughly the least that it could have.", "Slack's formula gives 11 W/(m K) at 300 K, for 2 atoms in the primitive cell and a Grüneisen parameter of 2.05, which is only guessed from Poisson's ratio, 0.34. No scattering of phonons was calculated."]}, "run_times": {"this_calculation": ["r²SCAN+D3 relaxation in a fixed cell for the elastic constants, 2 runs (2 atoms, 25×25×25 k-mesh, 1 step): 7 to 9 s each on 16 vCPUs (Intel Xeon)."]}}